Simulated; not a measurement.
{"formula": "BeSiP2", "space_group": "I-42d", "property": "surface energy and band edges", "of": {"face": "(0 0 1)", "termination": "half a plane of P, with BeSi at 1.28 Å beneath it as cut"}, "method": {"name": "r²SCAN on a slab, with HSE06 for the band edges that are marked so", "program": "dft", "known_error": "In our tests on ten faces, ionisation energies were on average 0.4 eV off in HSE06 and 0.8 in r²SCAN, and up to 1.1 and 1.7 too low (MgO), and seven faces' affinities 0.3 and 0.4 eV off on average, and up to 0.9 and 1.2; the surface energy is untested."}, "notes": ["The band edges are the crystal's own, and leave out the face's states in the gap.", "The cut leaves half of one plane on each side, and a face that ends in a whole plane can have very different values.", "The cut breaks 7.6 Be–P (2.17 Å) and 7.6 Si–P (2.25 Å) bonds per nm², for the two new faces together.", "The slab is bare and stoichiometric. A learned potential (PET-OMat) chose its cut and starting positions, from which r²SCAN relaxed it, with its middle held. A reconstruction may have been missed.", "The remaining notes are on the crystal's structure and ground state.", "The gap in r²SCAN is typically 20 to 30% too narrow, by our tests."], "structure": {"cell": {"a": 5.117, "c": 10.201}, "sites": [["Be", "4a", 0, 0, 0], ["Si", "4b", 0, 0, 0.5], ["P", "8d", 0.2367, 0.25, 0.125]], "relaxed_in": "r²SCAN", "starting_structure": "a calculated one from the Alexandria database", "slab": {"atoms": 64, "thickness_A": 20.4, "surface_cell": {"a": 5.12, "b": 10.23, "gamma": 90.0}}}, "values": {"surface_energy_J_per_m2": 1.53, "ionisation_energy_eV": 6.04, "electron_affinity_eV": 4.58, "ionisation_energy_hse06_eV": 6.34, "electron_affinity_hse06_eV": 4.48, "gap_at_face_eV": 0.55, "filled_surface_states_above_valence_top_eV": 0.34, "empty_surface_states_below_conduction_bottom_eV": 0.58, "tensile_surface_stress_averaged_over_directions_N_per_m": 1.3, "outer_atoms_move_out_from_slab_middle_A": {"P": -0.01}}, "ground_state": {"method": "r²SCAN", "program": "dft", "energy_above_hull_meV_per_atom": 0, "magnetic_order": "none"}, "notes_on_the_results": {"notes": ["Relaxing forms new P–P bonds of 2.27 Å."]}, "run_times": {"this_property": ["The learned potential PET-OMat, first guess at the structure, which DFT may not use (8 atoms): 10 s on 4 vCPUs (AMD EPYC).", "The learned potential PET-OMat, screening and relaxations of candidate slabs, 3 runs (at most 128 atoms): from 39 s (1 face) to 3.0 min (13 faces) on 16 vCPUs (AMD EPYC), summing to 4.8 min.", "r²SCAN relaxation in a fixed cell, 11 runs (cell with vacuum): from 9 s (24 atoms, 9 k-points, 5 steps) to 64 s (40 atoms, 48 k-points, 6 steps) on 16 vCPUs (AMD EPYC), summing to 5.3 min.", "r²SCAN single point, 9 runs: from 7 s (8 atoms, 112 k-points) to 53 s (8 atoms, 1,485 k-points) on 4 vCPUs (AMD EPYC), summing to 2.9 min.", "r²SCAN single point, 19 runs: from 9 s (48 atoms, 4 k-points, cell with vacuum) to 74 s (40 atoms, 99 k-points, cell with vacuum) on 16 vCPUs (AMD EPYC), summing to 8.9 min.", "r²SCAN single point with band energies, 4 runs (cell with vacuum): from 37 s (40 atoms, 16 k-points, bands at 20 k-points) to 77 s (80 atoms, 12 k-points, bands at 17 k-points) on 16 vCPUs (AMD EPYC), summing to 4.0 min.", "r²SCAN single point with band energies, 2 runs (8 atoms, bands at 1 k-point): 5 s (147 k-points) and 6 s (75 k-points) on 4 vCPUs (AMD EPYC).", "HSE06 single point with band energies (8 atoms, 147 k-points, bands at 2 k-points): 31 s on 16 vCPUs (Intel Xeon).", "HSE06 single point, 5 runs (cell with vacuum): from 46 s (24 atoms, 4 k-points) to 12 min (48 atoms, 8 k-points) on 16 vCPUs (AMD EPYC), summing to 28 min.", "Together these used 14 vCPU-hours.", "These runs were for 6 cuts of its faces together."]}}